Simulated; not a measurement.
{"fragment": "Mo(PhEt)", "formula": "MoC8H10", "covered_by": "O*, 9 in the cell, or 8.0 a nm²", "abbreviations": {"PhEt": "ethylbenzene, C8H10"}, "face": "Mo(110)", "about": "Part of a network of reactions for the thermal atomic layer deposition of Mo on itself. The slab was cut from the crystal at rev-vdW-DF2's lattice (a = 3.149 Å), and is 6.7 Å thick, with its lowest 50% of atoms held. In rev-vdW-DF2's tests of this slab with Cl, CO and an adatom, a finer k-mesh than the energies' moved an energy of adsorption by up to 0.03 eV (1.5%), a wider cell (where the site was the same) by 0.02 eV (0.8%), and more held layers by 0.02 eV (0.9%), where the percentages are of those energies' mean size. ", "method": "Plane-wave PAW DFT in our DFT code. rev-vdW-DF2 made the structures and vibrations, from starts that learned potentials proposed, and r²SCAN+rVV10, optB88-vdW and RPBE are single points on those structures. optB88-vdW is close kin to rev-vdW-DF2, so their agreement shows little. RPBE has no dispersion, so it binds large fragments too weakly, to the slab and to each other. A star marks what is adsorbed. Energies are electronic, with no zero-point energy unless they say so. PET-MAD ran with D3 dispersion. The slab is Mo64, with its lowest 32 atoms held, in a cell of 1.12 nm² by 25 Å, with a dipole correction. Its k-mesh is 2×2 shifted for structures and 3×3 for energies, which are extrapolated from a Gaussian smearing of 0.2 eV. Each energy had a search for lower electronic states. rev-vdW-DF2's also tested for a magnet, and the other methods have spin only where it found one. In a bond or a structure the slab's atoms are marked (s) and the layer's (l), and z is from the slab's highest atom under the layer alone. Atoms count as bonded within 1.22 times the sum of their covalent radii plus 0.1 Å, and hollows of different stacking aren't told apart. Wavenumbers are with the slab held still, so by the reduced mass the stretch of a bond to one of its atoms is too low, by up to about half where that atom is much the lighter. The layer is held still too, so the stretch of a heavy atom's bond to one of its light atoms can be several times too low. The layer's copies are spectators, and whatever the equation names is added to them. Every structure has that same count, which stay whole on the slab but are arranged anew, and its energy is taken against the layer alone, as its own search arranged it, which needn't be the lowest way. What is added can squeeze the spectators into the rest of a small cell, which can cost more than on a wide face at this coverage. Only a metal atom that is added, bare or in a complex, may bond to spectators, and not if one of its ligands is their like. Any other bond to one counts as another species, and so as another step. Whether such a layer would form, or last at a process's temperature, isn't tested here.", "the_layer_alone_in_rev-vdW-DF2": {"copies_by_their_bonds": {"O to 3 Mo": 9}}, "known_errors": ["Against 9 binding energies of H, O and small molecules on Ru, Rh and Ir, derived from measurements, the mean absolute error was 0.33 eV (29% of the mean size) in rev-vdW-DF2, 0.49 (43%) in r²SCAN+rVV10, 0.33 (29%) in optB88-vdW and 0.29 (25%) in RPBE. In rev-vdW-DF2, all of them were too strong. RPBE's error is mostly that of NH₃ and two alkanes, which it binds too weakly or not at all. In rev-vdW-DF2, 7 differences between them of over 0.2 eV (0.61 on average) were 25% off, and 100% had the right sign. So rev-vdW-DF2 missed our pass mark (0.2 eV and 25%, with differences under 50% off and 85% right in sign). Trends between faces are barely tested. No measured case had a halogen, a precursor or a large ligand, or was on Mo or a compound.", "In all 26 whole reactions that were checked against tabulated enthalpies (of metal halides, carbonyls and RuO₄), all four methods put the way from the gaseous precursor to the film too far uphill, by a mean 1.6 to 1.9 eV a molecule (47% to 57% of the mean size). Their spread doesn't show this error, and how it's shared among the steps is unknown.", "That check is of clean faces. Among spectators only two values were checked, water's binding among O on Ru and CO's barrier to burning among O on Rh (with 0.44 of a layer, against the measured 0.5), and the mean absolute error was 0.18 eV (20% of the mean size) in rev-vdW-DF2, 0.33 (37%) in r²SCAN+rVV10, 0.18 (21%) in optB88-vdW and 0.27 (30%) in RPBE. These are too few for a pass.", "A lower arrangement may exist. A fragment that is no step's reactant has seldom had such a start.", "Of 161 random states and tops on covered faces, a search twice as long from another seed found one lower by over 0.1 eV for 29 (18%), by 1.12 eV at most, and only a higher one for 25. It found one for 1 of the 2 that had none.", "In 14 random cases with no spin in the narrower cells, VASP's r²SCAN+rVV10 gave the saddles' heights over their two ends within 0.008 eV of this program's on average (1.0% of their mean size), and 0.04 eV at worst."], "search": "The learned potential PET-MAD relaxed 56 starts, and then 32 changes to the lowest. One more had DFT's state on the clean face, held while the spectators settled. Another learned potential relaxed the lowest again. DFT relaxed 4 of the proposed structures.", "reaction": "Mo(solid) + 8 CH4(g) → Mo(PhEt)* + 11 H2(g)", "its_energy_eV": {"covered": {"rev-vdW-DF2": 6.94, "r²SCAN+rVV10": 7.84, "optB88-vdW": 6.78, "RPBE": 9.27, "range": "2.49 eV, 32% of their mean size (1.06 eV without RPBE)", "signs": "agree"}, "clean": {"rev-vdW-DF2": 5.95, "r²SCAN+rVV10": 6.78, "optB88-vdW": 6.01, "RPBE": 8.78}}, "rise_from_the_clean_face_eV": {"rev-vdW-DF2": 0.99, "r²SCAN+rVV10": 1.05, "optB88-vdW": 0.78, "RPBE": 0.49, "range": "0.56 eV, 68% of their mean size (0.27 eV without RPBE)", "signs": "agree"}, "in_rev-vdW-DF2": {"bonded": "Mo to 4 Mo; Mo to a spectator's O", "bonded_on_the_clean_face": "Mo to 4 Mo; C to 1 Mo (×3); C to 3 Mo; C to 2 Mo (×2)", "bonds_to_the_slab_Å": {"Mo1–Mo(s)": [2.56, 2.6, 2.88, 2.98]}, "own_bonds_Å": {"C2–C6": 1.53, "Mo1–C9": 2.35, "C6–C9": 1.5, "Mo1–C10": 2.34, "C9–C10": 1.43, "Mo1–C12": 2.37, "C10–C12": 1.42, "Mo1–C14": 2.31, "C12–C14": 1.42, "Mo1–C16": 2.32, "C14–C16": 1.43, "Mo1–C18": 2.35, "C9–C18": 1.42, "C16–C18": 1.42}, "bader_charge_e": 0.62, "bader_charges_e": {"Mo1": 0.77, "C2": 0.03, "C6": 0.07, "C9": -0.09, "C10": -0.11, "C12": -0.1, "C14": -0.12, "C16": -0.11, "C18": -0.1}, "work_function_eV": {"the_layer_alone": 5.43, "with_it": 4.16}, "wavenumbers_cm-1": "38 46 69 83 94 136 149 183 215 227 300 312 355 365 401 464 547 595 643 747 769 783 847 875 904 933 951 977 989 1005 1040 1067 1127 1131 1188 1225 1293 1304 1358 1360 1393 1423 1434 1446 1454 1459 1491 2934 2944 2981 3012 3017 3080 3097 3103 3111 3115", "to_the_nearest_spectators_Å": ["Mo1–O(l) 2.10", "H15–O(l) 2.53", "Mo1–O(l) 3.39"], "structure_Å": "Mo1 0.00 0.00 1.85; C2 -3.38 0.12 5.28; H3 -4.41 0.48 5.37; H4 -2.77 0.60 6.06; H5 -3.38 -0.96 5.48; C6 -2.82 0.43 3.89; H7 -3.45 -0.05 3.12; H8 -2.85 1.51 3.69; C9 -1.41 -0.08 3.73; C10 -1.16 -1.42 3.30; H11 -2.00 -2.07 3.06; C12 0.16 -1.93 3.21; H13 0.31 -2.95 2.87; C14 1.27 -1.09 3.45; H15 2.28 -1.46 3.30; C16 1.04 0.25 3.90; H17 1.88 0.92 4.07; C18 -0.28 0.72 4.07; H19 -0.44 1.76 4.34; Mo(s) -1.77 1.07 -0.15; Mo(s) -0.93 -1.47 -0.09; Mo(s) 1.04 1.14 -0.19; Mo(s) 1.70 -1.41 -0.15; O(l) -0.31 1.96 1.16; O(l) 3.03 -2.34 1.05; O(l) 2.44 2.19 0.98"}, "notes": ["Mo(PhEt)* is bound differently on the clean face (Mo to 4 Mo; C to 1 Mo (×3); C to 3 Mo; C to 2 Mo (×2)), so the two faces' values are of unlike states."], "doubts": ["Some of these results are doubtful; see the notes after them."], "notes_on_the_results": {"doubts": ["Mo(PhEt)* on the clean face has a ring that lies on the slab, and holds its Mo by only one carbon, so it's well on the way to splitting."]}, "run_times": ["a search for a fragment's layers with the learned potential PET-MAD (89 atoms): 1,288 s on 16 vCPUs (AMD EPYC).", "anneals by molecular dynamics, and relaxations with a learned potential, and not DFT (73 atoms): 126 s on one shared H100.", "relaxations with a learned potential, and not DFT, 2 runs (73 to 92 atoms): 1 to 3 s each on one shared H100.", "rev-vdW-DF2 relaxation of a slab in our DFT code, 8 runs (73 to 92 atoms): 36 to 708 s each on 16 vCPUs (AMD EPYC, Intel Xeon).", "rev-vdW-DF2 single point on a slab in our DFT code, with a search for lower electronic states, 4 runs (73 to 92 atoms): 22 to 301 s each on 16 vCPUs (AMD EPYC).", "a search for a fragment's poses with the learned potential PET-MAD (83 atoms): 243 s on 16 vCPUs (AMD EPYC).", "a search for a fragment's poses among spectators with the learned potential PET-MAD (92 atoms): 401 s on 16 vCPUs (Intel Xeon).", "a search for spectators' places around a held fragment with the learned potential PET-MAD (92 atoms): 79 s on 16 vCPUs (Intel Xeon).", "r²SCAN+rVV10 single point on a slab in our DFT code, with a search for lower electronic states, 2 runs (73 to 92 atoms): 98 to 319 s each on 16 vCPUs (AMD EPYC, Intel Xeon).", "optB88-vdW single point on a slab in our DFT code, with a search for lower electronic states, 2 runs (73 to 92 atoms): 59 to 82 s each on 16 vCPUs (AMD EPYC).", "RPBE single point on a slab in our DFT code, with a search for lower electronic states, 2 runs (73 to 92 atoms): 39 to 149 s each on 16 vCPUs (AMD EPYC, Intel Xeon).", "rev-vdW-DF2 force constants of an adsorbate by finite differences in our DFT code, 4 runs (92 atoms): 639 to 1,849 s each on 16 vCPUs (AMD EPYC, Intel Xeon)."]}